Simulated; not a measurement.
{"formula": "Ti3Hg", "space_group": "Pm-3m", "property": "optical response and colour of a metal", "method": {"name": "r²SCAN", "program": "dft", "known_error": "In our tests on 21 metals, its reflectance near 633 nm missed the measured one by 4 percentage points in the median, but by 19 to 28 in copper, TiN and AuAl₂, and in an earlier test by 38 in VN."}, "notes": ["The spectrum is that of independent particles, without local fields or spin–orbit coupling. The free electrons' damping isn't calculated, but taken as 0.1 eV. The transitions between bands are smeared by 0.1 eV, and their lifetimes, which would smooth peaks and dips, are left out.", "A reflectance is a flat surface's at normal incidence, and the colour is that of its mirror reflection in daylight. They and ε are means over polarisations. The film is free-standing and has that mean ε, and the sunlight is AM1.5G. The sphere is far smaller than the wavelength, and a value for a range is a mean over photon energy. The dip is the lowest clear local minimum from 390 to 750 nm, and its place is only rough.", "These are the figures of the magnetic order that is given, and can change much with that order. The plasma energy and colour can be far off if the moments are false.", "The lowest plasmon is taken as the first energy at which ε₁ rises through zero with an ε₂ under 2, or under 5 if that zero is sharp. The strongest peak of energy loss can lie far higher. Over 8 eV ε₁ often grazes zero, so the plasmon can be many eV wide, and another zero could have counted. Its energy hasn't been tested against measurement.", "The remaining notes are on the crystal's structure and ground state.", "A real form can lie above another if it is made at high pressure or temperature. DFT can also misrank two forms, as r²SCAN puts rutile above anatase, and hcp Co above bcc.", "r²SCAN can give a metal moments that are too large, or that the real one lacks, and can choose the wrong order."], "caution": "The crystal's structure or ground state is in some doubt; see the notes after the results.", "values": {"unscreened_plasma_energy_of_free_electrons_eV": 3.17, "lowest_plasmon_eV": 13.74, "interband_onset_eV": null, "reflectance_percent": {"450 nm": 43, "550 nm": 50, "633 nm": 59, "650 nm": 59}, "permittivity_at_633_nm": {"ε1": -4.7, "ε2": 21}, "dip_in_reflectance": {"wavelength_nm": 460, "reflectance_percent": 42}, "interband_ε2": {"0.5 eV": 46, "0.75 eV": 37, "1 eV": 28, "1.25 eV": 26, "1.5 eV": 31, "2 eV": 20, "3 eV": 15, "5 eV": 7.2}, "plasmonic_quality_−ε1/ε2_at_633_nm": 0.22, "colour_CIELAB": {"L*": 77, "a*": 6, "b*": 8, "C*": 10}, "sunlight_absorbed_by_an_opaque_piece_percent": 45, "daylight_through_a_10_nm_film_percent": 29, "absorption_of_a_small_sphere_in_water_um2_per_um3": {"400 to 700 nm": 16, "700 to 1350 nm": 4.6}, "mean_interband_ε2_from_800_to_2500_nm": 32}, "structure": {"cell": {"a": 4.16}, "sites": [["Ti", "3c", 0, 0.5, 0.5], ["Hg", "1a", 0, 0, 0]], "relaxed_in": "r²SCAN", "starting_structure": "a calculated one from the Materials Project"}, "ground_state": {"method": "r²SCAN", "program": "dft", "energy_above_hull_meV_per_atom": 35, "magnetic_order": "ferromagnetic"}, "notes_on_the_results": {"notes": ["The mean ε₁ first rises through zero at 0.75 eV, but with an ε₂ of 39 that is too damped to count as a plasmon. The lowest zero that is sharp, or has little loss, is the plasmon at 13.74 eV.", "Up to 8 eV, the mean ε₂ of the transitions between bands has local peaks of 19 at 3.3 eV and 7.2 at 5.0 eV. It is already over 1 at 0.3 eV, the lowest energy that is looked at, so no onset is given. A clear window, in which it stays under 1 just above the plasmon, is looked for only where the plasmon lies under 5 eV.", "Between 0.5 and 5 eV, a small sphere of it in water absorbs with its most prominent peak at 4.47 eV, where its cross-section for each volume is 78 μm² per μm³ and ε is −1.7 + 5.6i. The sphere's plasmon needs ε₁ near −3.5 and a small ε₂.", "The remaining notes are on the crystal's structure and ground state.", "The crystal lies 35 meV per atom above another structure of this formula, a measured one (COD 1523041) in space group Pm-3n."]}, "run_times": {"this_property": ["r²SCAN single point with independent-particle optics (4 atoms, 2,916 k-points, 69 bands, k·p interpolation between the k-points, spin-polarised): 76 s on 4 vCPUs (AMD EPYC)."]}}